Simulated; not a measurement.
{"formula": "Rb2Co3F8", "space_group": "C2/m", "property": "magnetic ground state among collinear orders", "method": {"name": "r²SCAN+U (U = 2.3 eV on Co)", "program": "dft", "known_error": "On oxides and halides with a U in our tests, it told rightly whether a magnet has a net moment or is an antiferromagnet in 158 of 184, missed measured ordered moments by 0.3 μB on average, and gave an order to 10 of 11 that really have none. Its competing phases and elements may have used any of our builds. Put on one zero, their energies agreed within 0.13 meV per atom in nine of ten, but about one magnetic run in fifty ended in another state."}, "notes": ["The moments are spins alone, and a site's is that within a sphere whose radius is about 0.4 of its atom's shortest bond.", "A label such as Co1 counts that element's sites, in the structure's order.", "In our tests on five chlorides and bromides, the gap in r²SCAN with a U was up to 1.5 eV too narrow. We have tested no fluoride, whose gap may be several eV too narrow."], "caution": "Some of these results are doubtful; see the notes after them.", "values": {"magnetic_order": "ferromagnetic", "kind_of_order_is_decided_in_this_method": false, "net_moment_μB_per_formula_unit": 9.0, "magnetisation_T": 0.49, "site_moments_μB": {"Co1": 2.63, "Co2": 2.64, "F1": 0.07, "F2": 0.06, "F3": 0.06}, "list_of_orders": [{"order": "spins opposed in none of the Co2–Co2 pairs at 3.13 Å, none of the Co1–Co2 pairs at 3.17 Å, all at 6.38 Å and all of the Co2–Co2 pairs at 6.48 Å", "energy_meV_per_magnetic_atom": 0.0}, {"order": "parallel spins", "energy_meV_per_magnetic_atom": 0}, {"order": "spins opposed in all of the Co2–Co2 pairs at 3.13 Å, none of the Co1–Co2 pairs at 3.17 Å, half at 6.38 Å and half of the Co2–Co2 pairs at 6.48 Å", "energy_meV_per_magnetic_atom": 0.3}]}, "structure": {"cell": {"a": 12.962, "b": 6.382, "c": 5.445, "beta": 108.35}, "sites": [["Rb", "4i", 0.2752, 0, 0.8253], ["Co", "2a", 0, 0, 0], ["Co", "4h", 0, 0.2551, 0.5], ["F", "4i", 0.0862, 0, 0.4026], ["F", "4i", 0.4024, 0, 0.52], ["F", "8j", 0.0856, 0.2187, 0.8793]], "relaxed_in": "r²SCAN+U (U = 2.3 eV on Co)", "starting_structure": "a calculated one from the Alexandria database"}, "ground_state": {"method": "r²SCAN+U", "program": "dft", "energy_above_hull_meV_per_atom": 59}, "notes_on_the_results": {"notes": ["By their coarse meshes of k-points, the list's energies can be several meV off.", "The lowest orders that were compared lie within 1 meV per magnetic atom of each other, so in this method the crystal would order only below about 10 K, if at all, unless other pairs of spins couple more strongly.", "The magnetic order is undecided, since the lowest states are too close to rank with confidence. One of them has opposed spins and no net moment, and the values are for another.", "This is the lowest state found from 15 collinear starts. The list's distances and energies, per Co, are from rougher runs with fewer k-points, on the structure relaxed from parallel spins. With the full k-points, and relaxed only where that promised a gain, the best other state lies within 0.1 meV per Co of it. In the rougher runs, an opposed order at +1.6 meV per Co has a gap in r²SCAN+U that is 0.19 eV wider than parallel spins'. The list leaves out further states, from +0.6 up.", "The electrons with a U may settle in several states, and this is the lowest that a search found in this cell."]}}